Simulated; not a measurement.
{"formula": "Tl2Se3", "space_group": "C2/c", "property": "orbital make-up of the electronic states", "method": {"name": "r²SCAN+rVV10, with Löwdin's projections of the states", "program": "our DFT code", "known_error": "In our tests on 61 crystals, our DFT code and VASP agreed within 0.05 eV on a centre and 1 point on a share nine times in ten, but another choice of orbitals often changes a share by 10 to 60% of itself, and typically moves a centre by 0.1 eV, or by 0.3 for an early metal's d and 0.7 for a metal's p."}, "notes": ["Our DFT code projects the states on free atoms' orbitals, made orthogonal by Löwdin's method, and our own script averages over energy, so counts and shares are approximate.", "A shell's centre is the mean energy of the middle 80% of its filled states, over all its element's atoms, and its marks are the means around their 10% and 90% points. Its count includes its share of the bonds, so a formally empty shell has one too.", "Energies are from the valence-band top, and states are counted down to −17 eV. A shell may have gaps between its marks, so its centre is a mean and needn't be a level. Weight in a distant band can pull a mark far out, and the centre too.", "The shares of the highest filled and the lowest empty state are means over any states that are degenerate with them. Those within 0.3 eV can differ, since a flatter band nearby can outweigh that state.", "The rest of the states lies in shells that aren't named, such as most elements' outer s, or in no orbital, as between the atoms.", "These states are calculated without spin–orbit coupling, which would split Se 4p and Tl 6p.", "The remaining notes are on the crystal's structure and ground state.", "Without spin–orbit coupling, a narrow gap in r²SCAN+rVV10 of a compound of Sb, Te, Hg or Tl can be too wide as well as too narrow."], "caution": "The crystal's structure or ground state is in some doubt; see the notes after the results.", "structure": {"cell": {"a": 12.503, "b": 6.338, "c": 7.442, "beta": 110.74}, "sites": [["Tl", "8f", 0.1104, 0.1724, 0.4719], ["Se", "4e", 0, 0.644, 0.25], ["Se", "8f", 0.1869, 0.3373, 0.0648]], "relaxed_in": "r²SCAN+rVV10", "starting_structure": "a calculated one from the Materials Project"}, "values": {"filled_shells": {"Tl 6s": {"electrons_per_atom": 1.8, "centre_eV": -4.69, "lower_mark_eV": -6.6, "upper_mark_eV": -1.1}, "Tl 6p": {"electrons_per_atom": 1.1, "centre_eV": null, "lower_mark_eV": null, "upper_mark_eV": -0.8}, "Se 4p": {"electrons_per_atom": 4.2, "centre_eV": -2.59, "lower_mark_eV": -6.2, "upper_mark_eV": -0.5}}, "shares_within_0.3_eV_of_the_valence_band_top_percent": {"Se 4p": 84, "Tl 6s": 9, "Tl 6p": 4, "the rest": 3}, "shares_within_0.3_eV_of_the_conduction_band_bottom_percent": {"Tl 6p": 47, "Se 4p": 39, "Tl 6s": 3, "the rest": 11}, "shares_of_the_highest_filled_state_percent": {"Se 4p": 70, "Tl 6s": 23, "Tl 6p": 4, "the rest": 2}, "shares_of_the_lowest_empty_state_percent": {"Tl 6p": 47, "Se 4p": 39, "Tl 6s": 2, "the rest": 12}}, "ground_state": {"method": "r²SCAN+rVV10", "program": "our DFT code", "energy_above_hull_meV_per_atom": 36, "magnetic_order": "none"}, "notes_on_the_results": {"notes": ["Part of Tl 6p lies far down, among the s bands, which pull its lower mark down to −13.6 eV, and can pull its centre too, which comes out at −4.42 eV, so neither is given as a value.", "The remaining notes are on the crystal's structure and ground state.", "Learned potentials relaxed some other structures of this formula and put them higher, and DFT didn't calculate them, so one may still be lower."]}, "run_times": {"this_property": ["Our DFT code, r²SCAN+rVV10 single point with density of states (10 atoms, 180 k-points, 800-point k-mesh for the density of states): 28 s on 16 vCPUs (AMD EPYC)."]}}